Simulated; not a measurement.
{"formula": "K2Zr(BO3)2", "space_group": "R-3m", "property": "point defect", "of": {"defect": "N on O's site"}, "method": {"name": "HSE06 supercell at one k-point, with the atoms held where r²SCAN left them after a search in PBEsol, and corrected for its size, with a higher spin's energy counted from its closed shell's by a second code", "program": "VASP 6.6.1, with our DFT code for the band gap and the permittivities, our DFT code for the energy of a higher spin against its closed shell, and pydefect 0.10.1 for the correction", "known_error": "Only two deep acceptors' levels were checked, which were 0.06 and 0.13 eV deeper than measured. None of those checks against measurement had a state whose energy was counted from its closed shell's by a second code, as one is here."}, "notes": ["Charges from +1 to −1 were calculated, in a supercell of 66 atoms whose images lie 10.0 Å apart. There, at one mean-value k-point, away from Γ, VASP relaxed eight defect structures with PBEsol, and then, with r²SCAN, the best at each charge that the defect held. A relaxation stops, often at its first step in the second functional, once it is predicted to gain under 4 meV more in the first or 8 meV in the second, and that gain is counted. One that runs out of steps may have up to 50 meV left. The size correction (after Kumagai and Oba) uses a static permittivity of 7.7 to 9.7 by axis.", "The remaining notes are on the crystal's structure and ground state.", "The gap in r²SCAN is typically 20 to 30% too narrow, by our tests."], "caution": "Some of these results are doubtful; see the notes after them.", "structure": {"cell": {"a": 5.297, "c": 17.456}, "sites": [["K", "6c", 0, 0, 0.21], ["Zr", "3a", 0, 0, 0], ["B", "6c", 0, 0, 0.404], ["O", "18h", 0.15, 0.85, 0.5955]], "relaxed_in": "r²SCAN", "starting_structure": "a measured one from the Crystallography Open Database"}, "values": {"host_band_gap_eV": 5.3, "stable_charges": null, "transition_levels": [{"charges": "+1/0", "above_valence_band_eV": null, "below_conduction_band_eV": null}, {"charges": "0/-1", "above_valence_band_eV": 2.37, "below_conduction_band_eV": 2.92}]}, "ground_state": {"method": "r²SCAN", "program": "our DFT code", "energy_above_hull_meV_per_atom": 0, "magnetic_order": "none"}, "notes_on_the_results": {"notes": ["VASP then ran HSE06 on three of the defect's structures and on the perfect cell, with the atoms held. Those are the states that were stable in r²SCAN or might become so, and the hybrid hasn't tested any other charge. The valence-band top is the perfect cell's highest level, moved by r²SCAN's step from its k-point to the true top, and the gap of 5.3 eV is HSE06's by our DFT code.", "The level (0/−1) lies 2.37 eV above the valence-band top and 2.92 eV below the conduction-band bottom.", "At a charge of −1, it has 1 B at 1.40 Å and 1 Zr at 1.97 Å, where O had 1 B at 1.38 Å and 1 Zr at 2.09 Å. At a charge of 0, with one unpaired electron and 76% of the atoms' spin on one N, it has 1 B at 1.42 Å and 1 Zr at 2.17 Å, where O had 1 B at 1.38 Å and 1 Zr at 2.09 Å. At a charge of +1, with two unpaired electrons and 74% of the atoms' spin on one N, it has 1 B at 1.49 Å and 1 Zr at 2.28 Å, where O had 1 B at 1.38 Å and 1 Zr at 2.09 Å.", "Where a closed shell's last filled and first empty orbitals lay close in energy and were at least partly localised, our DFT code relaxed it in r²SCAN both without spin and as a triplet. For the charge of +1, where they lay 0.26 eV apart, the triplet was then relaxed in VASP too, and there it lies 0.53 eV lower than the closed shell, and so takes its place. Our DFT code then ran HSE06 on both spins, each held at its own structure in r²SCAN. The higher spin's energy is VASP's for the closed shell plus our DFT code's difference, and its atoms' spins are our DFT code's, by Hirshfeld's partition. In HSE06 the triplet at +1 is 1.05 eV lower than the closed shell, and takes its place. No state with opposed spins and no net moment was sought.", "Each charge's spin was chosen at a k-point that splits degenerate levels, and in PBEsol unless another came close there or a triplet was run as above, so a higher one may be the true one. Only the nearest neighbours are listed, so longer bonds may be left out.", "HSE06 often makes so wide a gap too narrow, by a few tenths of an eV or, in the widest, by over 2 eV, so levels may lie further from one edge or both than is given, and one just inside the true gap may be missed.", "With two or more holes, this defect may have a lower structure than the search found, since the atoms around it can then bond or move in more ways than were tried. So the values that this is likeliest to change aren't given, and the others are for the structures that were found."]}, "run_times": {"this_property": ["Our DFT code, r²SCAN single point (11 atoms, 108 k-points): 6 s on 4 vCPUs (Intel Xeon).", "Our DFT code, HSE06 single point with band energies (11 atoms, 50 k-points, bands at 1 k-point): 9 s on 16 vCPUs (AMD EPYC).", "Our DFT code, r²SCAN single point with band energies (11 atoms, 196 k-points, bands at 4 k-points): 6 s on 4 vCPUs (Intel Xeon).", "Our DFT code, r²SCAN DFPT Γ-point phonons, permittivity and Born charges with their ground state (11 atoms, 108 k-points, further k-points of its own for the field's response): 14 s on 16 vCPUs (Intel Xeon).", "pydefect, finite-size charge corrections, 13 runs: 1 to 4 s each on 4 vCPUs, summing to 33 s.", "Our DFT code, r²SCAN relaxation of a supercell's atoms, to compare its spins, 2 runs (66 atoms, 1 k-point): 80 s (2 steps) and 8.1 min (spin-polarised, 6 steps) on 4 vCPUs (Intel Xeon).", "Our DFT code, HSE06 single point of a supercell, to compare its spins, 2 runs (66 atoms, 1 k-point): 2.5 min and 2.8 min (spin-polarised) on 4 vCPUs (Intel Xeon).", "Its runs, timed or not, include those on the perfect crystal, and the semilocal search for the defect's structures."]}}